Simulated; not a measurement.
{"series": "Exchange of hydroxide, oxide or water for H₄SiO₄, to give As(III) with n × silicate, at a net charge of 0", "what_changes": "the number of ligands, n", "about": "These values are gathered from the members' own records, and the series may have further members that aren't given here. A pair of members is compared in the methods that have both. The methods disagree on it if two put it in opposite orders, each by more than any stated margin, and it's otherwise too close to tell if one is within that margin. Signs are counted likewise. A percentage is null where the mean size is within the margin. Agreement between methods doesn't show that they're right.", "quantities": [{"quantity": "log₁₀ K of exchange, with 12 outer waters", "methods_and_checks": ["Single points in def2-TZVPD and SMD water, with any CCSD(T) in a local approximation (DLPNO) and near its basis limit, on B3LYP-D4's structures and vibrations of the lowest forms that a learned potential proposed, at 25 °C. Any CCSD(T) has ωB97M-V's outer waters. All methods share their arrangements, which scatter by about 6 kJ/mol a solute, so small differences between members may be chance. We found too few measured constants of this sort to check it. As a rough guide, this is the check of our binding constants. Against 553 binding constants that were measured, or follow from measured constants, ωB97M-V's values with 12 outer waters were 2.5 powers of ten off on average (50% of their mean size), with a mean error of +1.8."], "members": [{"member": "n = 1", "note": "[As(OH)₃] + H₄SiO₄ ⇌ [As(H₃SiO₄)(OH)₂] + H₂O. Its record lists a doubt.", "ωB97M-V": 0.9, "PBE0-D3(BJ)": 0.5, "r²SCAN-D4": -0.2, "CCSD(T)": 0.9}, {"member": "n = 2", "note": "[As(H₃SiO₄)(OH)₂] + H₄SiO₄ ⇌ [As(H₃SiO₄)₂(OH)] + H₂O.", "ωB97M-V": -2.4, "PBE0-D3(BJ)": -2.7, "r²SCAN-D4": -3.6, "CCSD(T)": -2.4}], "agreement": {"margin": 0.5, "all methods": {"on_each_member's_sign": {"agree": 1, "disagree": 0, "too_close_to_tell": 1}, "on_each_pair's_order": {"agree": 1, "disagree": 0}}, "PBE0-D3(BJ) against ωB97M-V": {"on_each_member's_sign": {"agree": 1, "disagree": 0, "too_close_to_tell": 1}, "on_each_pair's_order": {"agree": 1, "disagree": 0}, "mean_difference": -0.35, "mean_absolute_difference_as_percent_of_the_mean_size": 21.2, "mean_absolute_difference_in_changes_between_members_as_percent_of_their_mean_size": 3.0}, "r²SCAN-D4 against ωB97M-V": {"on_each_member's_sign": {"agree": 1, "disagree": 0, "too_close_to_tell": 1}, "on_each_pair's_order": {"agree": 1, "disagree": 0}, "mean_difference": -1.15, "mean_absolute_difference_as_percent_of_the_mean_size": 69.7, "mean_absolute_difference_in_changes_between_members_as_percent_of_their_mean_size": 3.0}, "CCSD(T) against ωB97M-V": {"on_each_member's_sign": {"agree": 2, "disagree": 0}, "on_each_pair's_order": {"agree": 1, "disagree": 0}, "mean_difference": 0.0, "mean_absolute_difference_as_percent_of_the_mean_size": 0.0, "mean_absolute_difference_in_changes_between_members_as_percent_of_their_mean_size": 0.0}}}, {"quantity": "log₁₀ K of exchange, with no outer waters", "methods_and_checks": ["Single points in def2-TZVPD and SMD water, with any CCSD(T) in a local approximation (DLPNO) and near its basis limit, on B3LYP-D4's structures and vibrations of the lowest forms that a learned potential proposed, at 25 °C. Each species' form was chosen by ωB97M-V, allowing for outer waters, and so needn't be its lowest without them, or in another method. We found too few measured constants of this sort to check it. As a rough guide, this is the check of our binding constants. Against 553 binding constants that were measured, or follow from measured constants, ωB97M-V's values with no outer waters were 9.3 powers of ten off on average (185% of their mean size), with a mean error of +9.3."], "members": [{"member": "n = 1", "note": "[As(OH)₃] + H₄SiO₄ ⇌ [As(H₃SiO₄)(OH)₂] + H₂O. Its record lists a doubt.", "ωB97M-V": -0.9, "PBE0-D3(BJ)": -1.1, "r²SCAN-D4": -1.4, "LC-ωPBE-D3(BJ)": -1.0, "CCSD(T)": -0.9}, {"member": "n = 2", "note": "[As(H₃SiO₄)(OH)₂] + H₄SiO₄ ⇌ [As(H₃SiO₄)₂(OH)] + H₂O.", "ωB97M-V": -1.1, "PBE0-D3(BJ)": -0.7, "r²SCAN-D4": -1.1, "LC-ωPBE-D3(BJ)": -0.6, "CCSD(T)": -1.1}], "agreement": {"margin": 0.5, "all methods": {"on_each_member's_sign": {"agree": 2, "disagree": 0}, "on_each_pair's_order": {"agree": 0, "disagree": 0, "too_close_to_tell": 1}}, "PBE0-D3(BJ) against ωB97M-V": {"on_each_member's_sign": {"agree": 2, "disagree": 0}, "on_each_pair's_order": {"agree": 0, "disagree": 0, "too_close_to_tell": 1}, "mean_difference": 0.1, "mean_absolute_difference_as_percent_of_the_mean_size": 30.0, "mean_absolute_difference_in_changes_between_members_as_percent_of_their_mean_size": null}, "r²SCAN-D4 against ωB97M-V": {"on_each_member's_sign": {"agree": 2, "disagree": 0}, "on_each_pair's_order": {"agree": 0, "disagree": 0, "too_close_to_tell": 1}, "mean_difference": -0.25, "mean_absolute_difference_as_percent_of_the_mean_size": 25.0, "mean_absolute_difference_in_changes_between_members_as_percent_of_their_mean_size": null}, "LC-ωPBE-D3(BJ) against ωB97M-V": {"on_each_member's_sign": {"agree": 2, "disagree": 0}, "on_each_pair's_order": {"agree": 0, "disagree": 0, "too_close_to_tell": 1}, "mean_difference": 0.2, "mean_absolute_difference_as_percent_of_the_mean_size": 30.0, "mean_absolute_difference_in_changes_between_members_as_percent_of_their_mean_size": null}, "CCSD(T) against ωB97M-V": {"on_each_member's_sign": {"agree": 2, "disagree": 0}, "on_each_pair's_order": {"agree": 0, "disagree": 0, "too_close_to_tell": 1}, "mean_difference": 0.0, "mean_absolute_difference_as_percent_of_the_mean_size": 0.0, "mean_absolute_difference_in_changes_between_members_as_percent_of_their_mean_size": null}}}, {"quantity": "the product's shortest bond from the centre to that ligand, in Å", "methods_and_checks": ["B3LYP-D4 in C-PCM water, with no outer waters. Each species' form was chosen by ωB97M-V, allowing for outer waters, and so needn't be its lowest without them, or in another method."], "members": [{"member": "n = 1", "note": "In [As(H₃SiO₄)(OH)₂].", "B3LYP-D4": 1.813}, {"member": "n = 2", "note": "In [As(H₃SiO₄)₂(OH)].", "B3LYP-D4": 1.8}]}]}